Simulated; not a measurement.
{"formula": "Ni6O7", "space_group": "P-1", "property": "a calculation that gave no result", "of": {"calculation": "the dielectric response"}, "method": {"name": "the dielectric response, for the crystal as relaxed in r²SCAN+U (U = 2.4 eV on Ni)", "program": "dft"}, "notes": ["Perturbation theory here doesn't take r²SCAN+U with spin. So this calculation moves atoms for the vibrations and the Born charges, and takes the electronic permittivity from HSE06, or failing that from PBEsol. It also repeats the whole in PBEsol, for comparison.", "The remaining notes are on the crystal's structure and ground state.", "In our tests on oxides of divalent Mn or Ni, the gap in r²SCAN with a U was mostly too narrow, by up to 1.8 eV.", "r²SCAN+U can choose the wrong magnetic order, or give one to a crystal that really has none."], "caution": "The crystal's structure or ground state is in some doubt; see the notes after the results.", "structure": {"cell": {"a": 5.039, "b": 5.809, "c": 8.915, "alpha": 89.83, "beta": 83.59, "gamma": 73.02}, "sites": [["Ni", "1a", 0, 0, 0], ["Ni", "1c", 0, 0.5, 0], ["Ni", "2i", 0.1459, 0.2124, 0.7163], ["Ni", "2i", 0.2741, 0.9315, 0.4316], ["Ni", "2i", 0.2881, 0.4283, 0.4279], ["Ni", "2i", 0.4237, 0.1469, 0.1472], ["Ni", "2i", 0.4385, 0.6368, 0.1434], ["O", "2i", 0.0062, 0.2302, 0.5112], ["O", "2i", 0.1693, 0.4804, 0.2106], ["O", "2i", 0.1674, 0.9333, 0.1993], ["O", "2i", 0.2924, 0.1839, 0.9273], ["O", "2i", 0.3, 0.6673, 0.9326], ["O", "2i", 0.4573, 0.3624, 0.6301], ["O", "2i", 0.4665, 0.9065, 0.638]], "relaxed_in": "r²SCAN+U (U = 2.4 eV on Ni)", "starting_structure": "a calculated one from the Materials Project"}, "ground_state": {"method": "r²SCAN+U", "program": "dft", "energy_above_hull_meV_per_atom": 56, "magnetic_order": "antiferromagnetic"}, "notes_on_the_results": {"notes": ["It was stopped before it finished.", "The remaining notes are on the crystal's structure and ground state.", "Against the structure on which the magnetic orders were first compared, the lowest one's relaxation strains the crystal by up to 2.0% and shifts atoms by up to 0.10 Å."]}, "run_times": {"this_calculation": ["r²SCAN+U finite-difference Γ-point phonons with their ground state, unfinished (52 atoms, 98 k-points, spin-polarised): 19 h on 16 vCPUs (AMD EPYC)."]}}